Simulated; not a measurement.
{"formula": "AuIn5Te8", "space_group": "C2", "property": "surface energy and band edges", "of": {"face": "(1 0 0)", "termination": "2 Te (out of InTe2), with In (out of InTe2) at 0.18 Å and Te at 1.97 Å beneath it as cut"}, "method": {"name": "r²SCAN+rVV10 on a slab, with HSE06 for the band edges that are marked so", "program": "dft", "known_error": "In our tests on ten faces, ionisation energies were on average 0.4 eV off in HSE06 and 0.8 in r²SCAN, and up to 1.1 and 1.7 too low (MgO), and seven faces' affinities 0.3 and 0.4 eV off on average, and up to 0.9 and 1.2; the surface energy is untested."}, "notes": ["The cut isn't flat, but goes round some atoms.", "The cut breaks 3.6 In–Te (2.85 to 2.87 Å) and 1.8 Au–Te (2.74 Å) bonds per nm², for the two new faces together.", "The slab is bare and stoichiometric. A learned potential (PET-OMat) chose its cut and starting positions, from which r²SCAN+rVV10 relaxed it, with its middle held. A reconstruction may have been missed.", "The remaining notes are on the crystal's structure and ground state.", "The ground state's two gaps alone don't show whether spin–orbit coupling has inverted the bands.", "Without spin–orbit coupling, a narrow gap in r²SCAN+rVV10 of a compound of Sb, Te, Hg or Tl can be too wide as well as too narrow.", "With spin–orbit coupling a gap in r²SCAN+rVV10 is usually too narrow, unless the bands are inverted, so it needn't be nearer the real one than the gap without."], "caution": "Some of these results are doubtful; see the notes after them.", "values": {"surface_energy_J_per_m2": 0.4, "ionisation_energy_eV": 5.06, "electron_affinity_eV": 4.69, "ionisation_energy_hse06_eV": 5.28, "electron_affinity_hse06_eV": 4.57, "gap_at_face_eV": 0.37, "tensile_surface_stress_averaged_over_directions_N_per_m": 0.2, "outer_atoms_move_out_from_slab_middle_A": {"Te": {"least": -0.15, "greatest": -0.02}}}, "structure": {"cell": {"a": 8.832, "b": 12.441, "c": 8.834, "beta": 90.15}, "sites": [["Au", "2a", 0, 0, 0], ["In", "2a", 0, 0.485, 0], ["In", "2b", 0, 0.0086, 0.5], ["In", "2b", 0, 0.4952, 0.5], ["In", "4c", 0.2367, 0.2466, 0.2431], ["Te", "4c", 0.0194, 0.6331, 0.2474], ["Te", "4c", 0.034, 0.1334, 0.7575], ["Te", "4c", 0.2396, 0.8619, 0.0261], ["Te", "4c", 0.2453, 0.8603, 0.4751]], "relaxed_in": "r²SCAN+rVV10", "starting_structure": "a guess, made by putting other elements into another crystal's structure, and relaxing or resizing it with learned potentials", "slab": {"atoms": 70, "thickness_A": 22.1, "surface_cell": {"a": 8.83, "b": 12.44, "gamma": 90.0}}}, "ground_state": {"method": "r²SCAN+rVV10", "program": "dft", "energy_above_hull_meV_per_atom": 0, "magnetic_order": "none"}, "notes_on_the_results": {"notes": ["Relaxing moves Te atoms by up to 1.6 Å, so the values are of a face that has rearranged, and may no longer end as it was cut.", "The values leave out spin–orbit coupling, which takes the crystal's gap from 0.37 to 0.24 eV, and can move both band edges. If it inverts the bands, the real face may have states that cross the gap.", "Another cut of this face gives 0.5 J/m²."]}, "run_times": {"this_property": ["The learned potential PET-OMat, first guess at the structure, which DFT may not use (14 atoms): 8 s on 4 vCPUs (Intel Xeon).", "The learned potential PET-OMat, screening and relaxations of candidate slabs, 4 runs (at most 128 atoms): from 1.7 min (1 face) to 8.8 min (16 faces) on 16 vCPUs, summing to 15 min.", "r²SCAN+rVV10 relaxation in a fixed cell, 9 runs (cell with vacuum): from 45 s (28 atoms, 9 k-points, 6 steps) to 8.3 min (84 atoms, 15 k-points, 10 steps) on 16 vCPUs, summing to 24 min.", "r²SCAN+rVV10 single point, 33 runs: from 7 s (14 atoms, 4×4×4 k-mesh) to 12 min (84 atoms, 32 k-points, cell with vacuum) on 16 vCPUs, summing to 77 min.", "r²SCAN+rVV10 single point with band energies, 3 runs (cell with vacuum): from 2.6 min (42 atoms, 16 k-points, bands at 20 k-points) to 6.5 min (70 atoms, 12 k-points, bands at 14 k-points) on 16 vCPUs, summing to 12 min.", "r²SCAN+rVV10 single point with band energies, 2 runs (14 atoms, 45 k-points, bands at 1 k-point): 20 to 21 s each on 4 vCPUs (AMD EPYC).", "HSE06 single point with band energies (14 atoms, 45 k-points, bands at 3 k-points): 93 s on 32 vCPUs (Intel Xeon).", "HSE06 single point, 4 runs (cell with vacuum): from 2.0 min (42 atoms, 4 k-points) to 11 min (56 atoms, 6 k-points) on 16 vCPUs, summing to 21 min.", "Together these used 40 vCPU-hours.", "These runs were for 8 cuts of its faces together."]}}